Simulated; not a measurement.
{"formula": "TmRe2", "space_group": "P6_3/mmc", "property": "relaxed structure and formation energy", "method": {"name": "r²SCAN", "program": "our DFT code", "known_error": "On compounds of trivalent lanthanides with 4f in the core in our tests, it missed measured volumes by 1.5% and five formation enthalpies by 0.1 eV per atom on average. Its competing phases and elements may have used one too. Put on one zero, their energies agreed within 0.13 meV per atom in nine of ten, but about one magnetic run in fifty ended in another state."}, "notes": ["A learned potential took the relaxation's first steps, and DFT finished it. No distortion of lower symmetry was looked for, except any that an order of spins or orbitals brings, so the crystal may be unstable against one.", "The values with spin–orbit coupling rest on a further run, with no atom moved. All the others leave it out. In our tests on six compounds, our DFT code and VASP differed by 0.01 eV per atom on average in the coupling's effect on the formation energy. The coupling's change in the states at the Fermi level is from a coarse mesh of k-points, which in our tests left it up to 0.06 per eV per atom off.", "The hull is built from a list of measured and predicted phases of these elements, in the same method. Most of those were relaxed by a learned potential and then loosely by DFT, which in a few left the potential's cell as it was.", "The states at the Fermi level are averaged over about 0.1 eV.", "A label such as Re1 counts that element's sites, in the structure's order.", "The formation energy is relative to hcp Tm (taken without spin, though weak 5d moments would lower it by about 25 meV per atom) and hcp Re.", "Our list of phases has no other structure of this formula, so none was compared.", "Tm is calculated as trivalent, with its 4f electrons held in the core, so their moment and levels are left out. Its PAW file is pslibrary's, regenerated with an added f projector that was set by agreement with VASP.", "Holding 4f in the core leaves false steps in formation energy from one lanthanide to the next. The energy above the hull mostly cancels these steps. A frozen 4f shell overstates the lanthanides' contraction. In our r²SCAN tests against measured cells, insulators' volumes were typically 2% too large with Pr or Nd and 1 to 2% too small with Dy to Tm, against 0.5% too large with Y, La or Lu.", "Its values with spin–orbit coupling are our DFT code's without it, plus the changes that VASP finds in r²SCAN, since our DFT code can't add it with our PAW files that hold 4f electrons in the core."], "structure": {"cell": {"a": 5.36, "c": 8.731}, "sites": [["Tm", "4f", "1/3", "2/3", 0.0618], ["Re", "2a", 0, 0, 0], ["Re", "6h", 0.8289, 0.6578, 0.25]], "relaxed_in": "r²SCAN", "before_relaxation": {"source": "a calculated one from the Materials Project", "space_group": "P6_3/mmc", "cell": {"a": 5.405, "c": 8.761}, "sites": [["Tm", "4f", "1/3", "2/3", 0.0629], ["Re", "2a", 0, 0, 0], ["Re", "6h", 0.8281, 0.6562, 0.25]]}}, "values": {"formation_energy_eV_per_atom": -0.341, "energy_above_hull_meV_per_atom": 0, "band_gap_eV": 0.0, "states_at_fermi_level_per_eV_per_atom": 0.69, "unenhanced_sommerfeld_coefficient_mJ_per_K2_per_mol_of_atoms": 1.63, "density_g_per_cm3": 16.56, "volume_Å3_per_atom": 18.1, "magnetic_order_without_4f_moments": "none", "formation_energy_with_spin_orbit_eV_per_atom": -0.352, "band_gap_with_spin_orbit_eV": 0.0, "states_at_fermi_level_with_spin_orbit_per_eV_per_atom": 0.68, "dimensions_of_bonding": 3, "is_polar": false, "nearest_neighbours_Å": {"Re–Re": 2.61, "Tm–Re": 3.11}, "neighbours": {"Tm": "12 Re (3 at 3.11 and 9 at 3.14 Å) and 4 Tm (3 at 3.28 and 1 at 3.29 Å)", "Re1": "6 Re at 2.70 Å and 6 Tm at 3.14 Å [icosahedron]", "Re2": "6 Re (2 at 2.61, 2 at 2.70 and 2 at 2.75 Å) and 6 Tm (2 at 3.11 and 4 at 3.14 Å) [icosahedron]"}, "lowest_mixture_of_other_formulas": [{"formula": "Tm6Re23", "space_group": "Fm-3m", "share_of_atoms": 0.767, "formation_energy_eV_per_atom": -0.11, "structure_is_by_analogy": true}, {"formula": "Tm3Re", "space_group": "Pnma", "share_of_atoms": 0.233, "formation_energy_eV_per_atom": -0.051, "structure_is_by_analogy": true}], "energy_above_that_mixture_meV_per_atom": -244}, "notes_on_the_results": {"notes": ["The relaxed crystal is itself among the listed phases, one from the Materials Project, and the Materials Project or the COD lists a sample in its space group.", "No lower state came from starting with parallel spins."]}, "run_times": {"relaxation_and_ground_state": ["The learned potential PET-OMat, first guess at the structure, which DFT may not use (12 atoms): 8 s on 4 vCPUs (AMD EPYC).", "Our DFT code, r²SCAN single point, 5 runs (12 atoms): from 10 s (196 k-points, light settings) to 19 s (196 k-points, spin-polarised, light settings) on 4 vCPUs (AMD EPYC), summing to 76 s.", "Our DFT code, r²SCAN relaxation, 2 runs (12 atoms, 4 steps): 7 s (245 k-points) and 14 s (486 k-points) on 16 vCPUs (AMD EPYC).", "Our DFT code, r²SCAN single point with band energies (12 atoms, 320 k-points, bands at 95 k-points): 10 s on 16 vCPUs (AMD EPYC)."]}}